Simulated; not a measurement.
{"formula": "SrNbO3", "space_group": "Pm-3m", "property": "plasma frequency and Fermi velocity", "method": {"name": "r²SCAN", "program": "The DFT code and BoltzTraP2 26.3.1", "known_error": "In our tests on 28 metals, its plasma frequencies missed the measured ones by 13% in the median and were mostly too high, most of all in the magnets Fe and FeSn, at 1.7 and 2.6 times the measured."}, "notes": ["BoltzTraP2 interpolated the bands from 140 irreducible k-points. The sums over the Fermi surface are at 300 K, without spin–orbit coupling. The plasma frequency is Drude's, unscreened. All electrons are taken to have one mean free path λ, which isn't calculated. Correlations that make electrons heavier are left out.", "The remaining notes are on the crystal's structure and ground state.", "A measured crystal that otherwise matches it is reported with a distortion to a lower symmetry, which the calculated one lacks."], "structure": {"cell": {"a": 4.038}, "sites": [["Sr", "1a", 0, 0, 0], ["Nb", "1b", 0.5, 0.5, 0.5], ["O", "3c", 0, 0.5, 0.5]], "relaxed_in": "r²SCAN", "starting_structure": "a calculated one from the Materials Project"}, "values": {"plasma_frequency_eV": 4.83, "rms_fermi_velocity_1e5_m_per_s": 7.0, "resistivity_times_mean_free_path_1e-16_ohm_m2": 14.7}, "ground_state": {"method": "r²SCAN", "program": "dft", "energy_above_hull_meV_per_atom": 4, "magnetic_order": "none"}, "run_times": {"this_property": ["r²SCAN single point with band energies, 3 runs (5 atoms, 686 k-points): from 4 s (bands at 55 k-points) to 10 s (bands at 320 k-points) on 4 vCPUs, summing to 19 s.", "BoltzTraP2, band interpolation and Boltzmann transport, 2 runs (5 atoms, 3 bands): 7 s (55 irreducible k-points) and 7 s (140 irreducible k-points) on 4 vCPUs (AMD EPYC).", "Together these used 2.2 vCPU-minutes."]}}